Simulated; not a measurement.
{"formula": "NbRh4Pt4", "space_group": "I4/mmm", "property": "plasma frequency and Fermi velocity", "method": {"name": "r²SCAN", "program": "The DFT code and BoltzTraP2 26.3.1", "known_error": "In our tests on 28 metals, its plasma frequencies missed the measured ones by 13% in the median and were mostly too high, most of all in the magnets Fe and FeSn, at 1.7 and 2.6 times the measured."}, "notes": ["BoltzTraP2 interpolated the bands from 2418 irreducible k-points. The sums over the Fermi surface are at 300 K, without spin–orbit coupling. The plasma frequency is Drude's, unscreened. All electrons are taken to have one mean free path λ, which isn't calculated. Correlations that make electrons heavier are left out."], "values": {"plasma_frequency_eV": 5.4, "rms_fermi_velocity_1e5_m_per_s": 4.63, "resistivity_times_mean_free_path_1e-16_ohm_m2": 8.34, "lowest_plasma_frequency_eV": 5.37, "highest_plasma_frequency_eV": 5.46, "resistivity_times_mean_free_path_along_best_axis_1e-16_ohm_m2": 8.11, "resistivity_times_mean_free_path_along_worst_axis_1e-16_ohm_m2": 8.47}, "structure": {"cell": {"a": 8.287, "c": 3.863}, "sites": [["Nb", "2a", 0, 0, 0], ["Rh", "8h", 0.3385, 0.3385, 0], ["Pt", "8i", 0.3279, 0, 0]], "relaxed_in": "r²SCAN", "starting_structure": "a calculated one, made by putting other elements into a structure from the Materials Project or the Crystallography Open Database and relaxing it with the learned potential PET-OMat"}, "ground_state": {"method": "r²SCAN", "program": "dft", "energy_above_hull_meV_per_atom": 0, "magnetic_order": "none"}, "notes_on_the_results": {"notes": ["The plasma frequency is 5.37 eV in the ab plane and 5.46 along c, with a root mean square of 5.40. On their own k-mesh, these sums have 0.77 states per eV and atom at the Fermi level.", "The resistivity times λ is 8.47 × 10⁻¹⁶ Ω m² in the ab plane and 8.11 along c, with a harmonic mean of 8.34."]}, "run_times": {"this_property": ["r²SCAN single point with band energies, 2 runs (9 atoms, 320 k-points): 15 s (bands at 78 k-points) and 21 s (bands at 159 k-points) on 4 vCPUs (AMD EPYC).", "r²SCAN single point with band energies, 9 runs (9 atoms, 320 k-points): from 14 s (bands at 806 k-points) to 19 s (bands at 997 k-points) on 16 vCPUs (AMD EPYC), summing to 2.4 min.", "BoltzTraP2, band interpolation and Boltzmann transport, 5 runs (9 atoms, 8 bands): from 6 s (159 irreducible k-points) to 49 s (2,418 irreducible k-points) on 4 vCPUs (AMD EPYC), summing to 81 s.", "Together these used 46 vCPU-minutes."]}}